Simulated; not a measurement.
{"formula": "BaLa2Sc2O7", "space_group": "P4_2/mnm", "property": "electronic permittivity and Born charges", "method": {"name": "HSE06 perturbation theory, with the ions held, on the structure from r²SCAN", "program": "dft", "known_error": "In our tests of HSE06 on 19 crystals without moments, the electronic permittivity was typically 2% from the measured one, and at worst 35% too low."}, "notes": ["The indices and the reflectance, at normal incidence, hold well below the gap and above the vibrations, and the polarisability is by Clausius and Mossotti's relation. A single permittivity is a mean over directions, and the single index and the reflectance follow from the mean electronic permittivity. The principal indices are listed lowest first, and the birefringence is their spread.", "Tensors have x along a and y in the plane of a and b, and a Born tensor is that of the atom at its site's listed position, with a row for each direction of the field. An element's sites are numbered in the structure's order.", "The structure's stability wasn't tested in HSE06.", "The remaining notes are on the crystal's structure and ground state.", "The gap in r²SCAN is typically 20 to 30% too narrow, by our tests."], "structure": {"cell": {"a": 5.824, "c": 20.665}, "sites": [["Ba", "4f", 0.2417, 0.2417, 0], ["La", "8j", 0.23, 0.23, 0.1836], ["Sc", "8j", 0.2443, 0.2443, 0.4007], ["O", "4e", 0, 0, 0.0941], ["O", "4e", 0, 0, 0.3759], ["O", "4g", 0.2814, 0.7186, 0], ["O", "8h", 0, 0.5, 0.11], ["O", "8j", 0.305, 0.305, 0.2921]], "relaxed_in": "r²SCAN", "starting_structure": "a calculated one from the Materials Project"}, "values": {"electronic_permittivity": 4.15, "refractive_index": 2.04, "principal_refractive_indices": [2.034, 2.034, 2.04], "birefringence": 0.006, "reflectance_below_the_gap": 0.116, "electronic_polarisability_Å3_per_formula_unit": 21.4, "electronic_permittivity_tensor": [[4.14, 0, 0], [0, 4.14, 0], [0, 0, 4.16]], "born_charges_e": [{"site": "Ba", "mean": 2.78, "tensor": [[2.78, 0.12, 0], [0.12, 2.78, 0], [0, 0, 2.79]]}, {"site": "La", "mean": 3.97, "tensor": [[3.89, 0.21, 0.08], [0.21, 3.89, 0.08], [-0.04, -0.04, 4.15]]}, {"site": "Sc", "mean": 3.9, "tensor": [[3.93, -0.02, 0.03], [-0.02, 3.93, 0.03], [-0.09, -0.09, 3.83]]}, {"site": "O1", "mean": -2.7, "tensor": [[-2.83, 0.45, 0], [0.45, -2.83, 0], [0, 0, -2.43]]}, {"site": "O2", "mean": -2.65, "tensor": [[-3.01, -0.32, 0], [-0.32, -3.01, 0], [0, 0, -1.93]]}, {"site": "O3", "mean": -2.63, "tensor": [[-2.06, -0.03, 0], [-0.03, -2.06, 0], [0, 0, -3.77]]}, {"site": "O4", "mean": -2.65, "tensor": [[-2.85, -0.45, 0], [-0.48, -3.02, 0], [0, 0, -2.08]]}, {"site": "O5", "mean": -2.62, "tensor": [[-2.32, 0.04, -0.34], [0.04, -2.32, -0.34], [-0.3, -0.3, -3.23]]}]}, "ground_state": {"method": "r²SCAN", "program": "dft", "energy_above_hull_meV_per_atom": 0, "magnetic_order": "none"}, "run_times": {"this_property": ["HSE06 single point (48 atoms, 9 k-points): 48 s on 16 vCPUs (Intel Xeon).", "HSE06 DFPT permittivity and Born charges with their ground state (48 atoms, 9 k-points, further k-points of its own for the field's response): 2.9 min on 32 vCPUs (Intel Xeon).", "Together these used 1.8 vCPU-hours."]}}